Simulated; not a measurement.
{"formula": "CrTe2", "space_group": "Cmce", "property": "Bader charges", "method": {"name": "r²SCAN+rVV10, with Bader's analysis of the density", "program": "our DFT code", "known_error": "In our tests on over 100 crystals, our DFT code's and VASP's mean charges of an element differed by 0.01 e in the median, and by about 0.3 e at most, in perchlorates, where our DFT code's match a calculation with all the electrons."}, "notes": ["A Bader charge is not an oxidation state: in a salt it's usually smaller, and in an alloy it also counts how the atoms share the space.", "Our own script averages the atoms' charges, and gives any maximum of the density on a bond between two like atoms of a non-metal or metalloid to those atoms.", "Electrons between the atoms, as in an electride, count as an atom's unless the density has a maximum there.", "The values leave out spin–orbit coupling.", "The remaining notes are on the crystal's structure and ground state.", "r²SCAN+rVV10 can give a metal moments that are too large, or that the real one lacks, and can choose the wrong order.", "r²SCAN's large moments on Cr made several metals' volumes over 5% too large in our tests."], "caution": "The crystal's structure or ground state is in some doubt; see the notes after the results.", "values": {"mean_charges_e": {"Cr": 0.93, "Te": -0.47}, "mean_basin_volumes_Å3": {"Cr": 11.9, "Te": 33.9}}, "structure": {"cell": {"a": 3.831, "b": 6.601, "c": 12.615}, "sites": [["Cr", "4a", 0, 0, 0], ["Te", "8f", 0, 0.1663, 0.3769]], "relaxed_in": "r²SCAN+rVV10", "starting_structure": "a calculated one from the Alexandria database"}, "ground_state": {"method": "r²SCAN+rVV10", "program": "our DFT code", "energy_above_hull_meV_per_atom": 33, "magnetic_order": "ferromagnetic", "kind_of_order_is_decided_in_this_method": false}, "notes_on_the_results": {"notes": ["The remaining notes are on the crystal's structure and ground state.", "Another structure of this formula, one from the Materials Project in space group P-3m1, lies 15 meV per atom below the crystal.", "The magnetic order is undecided, since the lowest states are too close to rank with confidence."]}, "run_times": {"this_property": ["Our DFT code, r²SCAN+rVV10 single point with Bader charges (6 atoms, 540 k-points, spin-polarised): 27 s on 16 vCPUs (AMD EPYC)."]}}